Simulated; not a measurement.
{"formula": "La9In3C2", "space_group": "P-3m1", "property": "orbital make-up of the electronic states", "method": {"name": "r²SCAN, with Löwdin's projections of the states", "program": "our DFT code", "known_error": "In our tests on 61 crystals, our DFT code and VASP agreed within 0.05 eV on a centre and 1 point on a share nine times in ten, but another choice of orbitals often changes a share by 10 to 60% of itself, and typically moves a centre by 0.1 eV, or by 0.3 for an early metal's d and 0.7 for a metal's p."}, "notes": ["Our DFT code projects the states on free atoms' orbitals, made orthogonal by Löwdin's method, and our own script averages over energy, so counts and shares are approximate.", "A shell's centre is the mean energy of the middle 80% of its filled states, over all its element's atoms, and its marks are the means around their 10% and 90% points. Its count includes its share of the bonds, so a formally empty shell has one too.", "Energies are from the Fermi level, and states are counted down to −12 eV, or −17 for La 5d, In 5s, In 5p and C 2p. A shell may have gaps between its marks, so its centre is a mean and needn't be a level. Weight in a distant band can pull a mark far out, and the centre too.", "Densities of states are of both spins, and are converged to about 5%, except beside narrow peaks and in dips. Those at the Fermi level are averaged over about 0.1 eV, so beside a steep edge they take in its tail.", "The rest of the states lies in shells that aren't named, such as most elements' outer s, or in no orbital, as between the atoms. Most metals' empty p shells aren't projected on, so their neighbours' counts and shares take in part of that weight.", "The d shell of La is wide enough to take in part of the neighbours' states, so its weight in the filled states and at the Fermi level can be too high.", "The f shell of La is empty in the free atom, so its count is mixed in from other states, and its weight in the filled states and at the Fermi level depends much on the projection.", "These states are calculated without spin–orbit coupling, which would split In 5p.", "The remaining notes are on the crystal's structure and ground state.", "r²SCAN can give a metal moments that are too large, or that the real one lacks, and can choose the wrong order."], "caution": "The crystal's structure or ground state is in some doubt; see the notes after the results.", "structure": {"cell": {"a": 7.339, "c": 9.027}, "sites": [["La", "3e", 0.5, 0, 0], ["La", "6i", 0.1707, 0.8293, 0.329], ["In", "1a", 0, 0, 0], ["In", "2d", "1/3", "2/3", 0.6665], ["C", "2d", "1/3", "2/3", 0.1808]], "relaxed_in": "r²SCAN", "starting_structure": "a calculated one from the Alexandria database"}, "values": {"filled_shells": {"La 5d": {"electrons_per_atom": 2.1, "centre_eV": -1.55, "lower_mark_eV": null, "upper_mark_eV": -0.3}, "La 4f": {"electrons_per_atom": 0.1, "centre_eV": -1.41, "lower_mark_eV": -4.3, "upper_mark_eV": -0.3}, "In 5s": {"electrons_per_atom": 1.2, "centre_eV": -5.04, "lower_mark_eV": -5.4, "upper_mark_eV": -4.5}, "In 5p": {"electrons_per_atom": 2.3, "centre_eV": -1.06, "lower_mark_eV": -1.9, "upper_mark_eV": -0.4}, "C 2p": {"electrons_per_atom": 3.0, "centre_eV": -2.2, "lower_mark_eV": -3.0, "upper_mark_eV": -1.4}}, "states_at_the_fermi_level_per_eV_per_atom": 0.53, "mean_states_per_eV_per_atom_in_ranges_from_the_fermi_level": {"−1.5 to 0 eV": 0.88, "−0.3 to 0 eV": 0.6, "0 to 0.3 eV": 0.58, "0 to 1.5 eV": 1.17}, "shares_at_the_fermi_level_percent": {"La 5d": 80, "In 5p": 7, "La 4f": 7, "C 2p": 1, "the rest": 4}, "states_at_the_fermi_level_per_eV_per_atom_of_its_element": {"La 5d": 0.66, "La 4f": 0.056, "In 5s": 0.002, "In 5p": 0.18, "C 2p": 0.048}}, "ground_state": {"method": "r²SCAN", "program": "our DFT code", "energy_above_hull_meV_per_atom": 0, "magnetic_order": "ferromagnetic", "kind_of_order_is_decided_in_this_method": false}, "notes_on_the_results": {"notes": ["Part of La 5d lies far down, among the s bands, which pull its lower mark down to −5.4 eV, so that isn't given as a value.", "Within 1.5 eV of the Fermi level the density of states, per eV and atom and averaged over about 0.1 eV, is highest (1.80) at +1.25 eV. Within 1.5 eV of the Fermi level it is lowest (0.52) at −0.05 eV.", "The remaining notes are on the crystal's structure and ground state.", "The magnetic order is undecided, since a rougher run with opposed spins, which are slight within the atomic spheres, ended near or below parallel spins and wasn't followed up."]}, "run_times": {"this_property": ["Our DFT code, r²SCAN single point with density of states (14 atoms, 144 k-points, 968-point k-mesh for the density of states, spin-polarised): 93 s on 16 vCPUs (AMD EPYC)."]}}